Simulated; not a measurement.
{"formula": "RbHgF2", "space_group": "Pm", "property": "band gap", "method": {"name": "HSE06, without phonons or spin–orbit coupling, but for the values that name the coupling", "program": "dft", "known_error": "In our tests on 150 semiconductors to which it gave 1 to 4 eV, HSE06 missed the measured gap by 0.3 eV on average, and was up to about 1 eV too narrow in ionic ones."}, "notes": ["The change that spin–orbit coupling makes to the gap is from HSE06 made self-consistent with it.", "Coordinates of k are in the reciprocal axes of the conventional cell."], "caution": "The crystal's structure or ground state is in some doubt; see the notes after the results.", "structure": {"cell": {"a": 7.428, "b": 3.652, "c": 7.079, "beta": 105.39}, "sites": [["Rb", "1a", 0, 0, 0], ["Rb", "1b", 0.3805, 0.5, 0.6711], ["Hg", "1a", 0.5975, 0, 0.1831], ["Hg", "1a", 0.8913, 0, 0.4685], ["F", "1a", 0.1752, 0, 0.4129], ["F", "1a", 0.3489, 0, -0.0436], ["F", "1b", -0.002, 0.5, 0.6893], ["F", "1b", 0.7053, 0.5, -0.01]], "relaxed_in": "r²SCAN", "starting_structure": "a calculated one from the Alexandria database"}, "values": {"band_gap_eV": 3.11, "gap_type": "indirect", "valence_top_at": "zone-boundary point k = (0.5, 0.5, 0)", "conduction_bottom_at": "zone-boundary point k = (0.5, 0, 0)", "least_direct_gap_eV": 4.12, "least_direct_gap_at": "zone-boundary point k = (0.5, 0, 0)", "band_gap_with_spin_orbit_eV": 3.11, "least_direct_gap_with_spin_orbit_eV": 4.13}, "ground_state": {"method": "r²SCAN", "program": "dft", "energy_above_hull_meV_per_atom": 56, "band_gap_eV": 2.45, "band_gap_with_spin_orbit_eV": 2.45, "magnetic_order": "none"}, "notes_on_the_results": {"notes": ["The remaining notes are on the crystal's structure and ground state.", "The crystal's relaxation moved far from the starting structure."]}, "run_times": {"this_property": ["HSE06 single point with band energies, 2 runs (8 atoms): 14 s (30 k-points, bands at 1 k-point) and 16 s (48 k-points, bands at 4 k-points) on 16 vCPUs (Intel Xeon).", "HSE06+SOC single point with band energies (8 atoms, 30 k-points, bands at 1 k-point): 65 s on 16 vCPUs (Intel Xeon).", "Together these used 25 vCPU-minutes."]}}